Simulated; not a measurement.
{"formula": "Cs3NpO2Cl4", "space_group": "C2/c", "property": "effective masses", "method": {"name": "r²SCAN+rVV10 without spin–orbit coupling or phonons, as the bare bands' conductivity masses, averaged over each edge's carriers at 300 K", "program": "The DFT code and BoltzTraP2 26.3.1"}, "notes": ["A carrier's mass is the harmonic mean over directions.", "The distance to the next band is the least at one k-point, among the states within 0.1 eV of the edge.", "A density-of-states mass is that of one band with both spins which would hold as many carriers.", "The moments are held in their order, which a real crystal may have lost at 300 K. Another order, even of nearly the same energy, can halve or double a heavy mass.", "Values are capped at 50 mₑ. A heavier mass is only rough, and the interpolation's noise can make it far too light.", "In reality an actinide's 5f bands are much changed by spin–orbit coupling and by correlation, which are left out, so the figures for any edge that is made of them are only a rough guide.", "Coordinates of k are in the reciprocal axes of the conventional cell.", "The remaining notes are on the crystal's structure and ground state.", "A partly filled 5f shell has several states in r²SCAN, and a calculation can end in one that is up to 0.1 eV per atom above the lowest, with another gap and another ranking of the magnetic orders.", "The ground state's moments on neptunium are the spins alone, without the orbital moments that spin–orbit coupling brings. The real moments on neptunium, and their order, may be quite different, or they may vanish.", "r²SCAN puts the filled 5f levels of neptunium too high and the empty ones too low, so the real gap may be much wider than r²SCAN's, as it was by 1.5 to 2 eV in our tests of three dioxides.", "With spin–orbit coupling a gap in r²SCAN+rVV10 is usually too narrow, so it needn't be nearer the real one than the gap without.", "r²SCAN+rVV10 can choose the wrong magnetic order, or give one to a crystal that really has none."], "caution": "Some of these results are doubtful; see the notes after them.", "structure": {"cell": {"a": 15.575, "b": 7.166, "c": 12.657, "beta": 117.57}, "sites": [["Cs", "4e", 0, 0.0741, 0.25], ["Cs", "8f", 0.1508, 0.3102, 0.6274], ["Np", "4c", 0.25, 0.25, 0], ["O", "8f", 0.1983, 0.1053, 0.8665], ["Cl", "8f", 0.0959, 0.1793, 0.0468], ["Cl", "8f", 0.1533, 0.4442, 0.3641]], "relaxed_in": "r²SCAN+rVV10", "starting_structure": "a measured one from the Crystallography Open Database"}, "values": {"electron_mass_mₑ": "over 50", "electron_masses_by_direction_mₑ": {"at 2° from a": "over 50", "along b": "over 50", "at 2° from the normal to the ab plane": "over 50"}, "electron_density_of_states_mass_mₑ": 18, "effective_density_of_conduction_states_at_300_K_per_cm3": 2e+21, "conduction_bottom_at": "zone-boundary point k = (1, 0, 0)", "distance_to_the_next_conduction_band_of_its_spin_eV": 0.0, "distance_to_the_conduction_bottom_of_the_other_spin_eV": 0.18, "hole_mass_mₑ": "over 50", "hole_masses_by_direction_mₑ": {"at 6° from [101]": "over 50", "at 7° from [10−1]": "over 50", "along b": "over 50"}, "hole_density_of_states_mass_mₑ": 20, "effective_density_of_valence_states_at_300_K_per_cm3": 2.3e+21, "valence_top_at": "zone-boundary point k = (1, 0, 0)", "distance_to_the_next_valence_band_of_its_spin_eV": 0.0, "distance_to_the_valence_top_of_the_other_spin_eV": 1.62}, "ground_state": {"method": "r²SCAN+rVV10", "program": "dft", "energy_above_hull_meV_per_atom": 11, "magnetic_order": "ferromagnetic", "kind_of_order_is_decided_in_this_method": false}, "notes_on_the_results": {"notes": ["The conduction band comes within 0.02 eV of its bottom at a point near k = (1, 0.27, 0) too.", "Electrons, whose edge lies at the zone-boundary point k = (1, 0, 0): 73 mₑ at 2° from a, 280 along b and 760 at 2° from the normal to the ab plane, with a harmonic mean of 160. Their band comes within 0.02 eV of that edge at a point near k = (1, 0.27, 0), where the gap counts as direct. Their density-of-states mass, that of one band with both spins which would hold as many carriers as all their valleys do, is 18.4 mₑ. At the edge's own wavevector, the next band of its spin lies 0.01 eV higher. Among the states within 0.1 eV of the edge, that vertical distance falls to zero. The other spin's edge lies about 0.18 eV higher.", "The valence band comes within 0.02 eV of its top at a point near k = (1, 0.27, 0) too.", "Holes, whose edge lies at the zone-boundary point k = (1, 0, 0): 370 mₑ at 6° from [101], 570 at 7° from [10−1] and 2300 along b, with a harmonic mean of 610. Their band comes within 0.02 eV of that edge at a point near k = (1, 0.27, 0), where the gap counts as direct. Their density-of-states mass, that of one band with both spins which would hold as many carriers as all their valleys do, is 20.2 mₑ. At the edge's own wavevector, the next band of its spin lies 0.01 eV lower. Among the states within 0.1 eV of the edge, that vertical distance falls to zero. The other spin's edge lies about 1.62 eV lower.", "HSE06 puts a band edge in another valley, so the masses may differ from these.", "The gap of these bands, 1.93 eV, is well under HSE06's, 4.07, so their edges may be other states than the real ones, or have other shapes.", "The interpolation failed our checks on a uniform k-mesh of 100 points, so these masses are from one of 240, with any finer points near the band edges.", "The remaining notes are on the crystal's structure and ground state.", "The magnetic order is undecided, since the lowest states are too close to rank with confidence. The spins lie 7.2 Å or more apart and hardly couple, so they would be paramagnetic at all but the lowest temperatures."], "on_the_method": {"known_error": "We have no test on magnets or on bands as narrow as its electrons' and holes', whose masses depend strongly on the functional, and whose real carriers often hop as small polarons."}}, "run_times": {"this_property": ["r²SCAN+rVV10 single point with band energies, 10 runs (20 atoms, 72 k-points, spin-polarised): from 5.7 min (bands at 31 k-points) to 12 min (bands at 36 k-points) on 16 vCPUs, summing to 84 min.", "BoltzTraP2, band interpolation and Boltzmann transport, 2 runs (20 atoms, 12 bands): 4 s (84 irreducible k-points) and 5 s (31 irreducible k-points) on 4 vCPUs.", "Together these used 22 vCPU-hours."]}}